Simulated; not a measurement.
{"formula": "La3Rh2Cu2Ge4", "space_group": "Immm", "property": "optical response and colour of a metal", "method": {"name": "r²SCAN", "program": "dft", "known_error": "In our tests on 21 metals, its reflectance near 633 nm missed the measured one by 4 percentage points in the median, but by 19 to 28 in copper, TiN and AuAl₂, and in an earlier test by 38 in VN."}, "notes": ["The spectrum is that of independent particles, without local fields or spin–orbit coupling. The free electrons' damping isn't calculated, but taken as 0.1 eV. The transitions between bands are smeared by 0.1 eV, and their lifetimes, which would smooth peaks and dips, are left out.", "A reflectance is a flat surface's at normal incidence, and the colour is that of its mirror reflection in daylight. They and ε are means over polarisations. The film is free-standing and has that mean ε, and the sunlight is AM1.5G. The sphere is far smaller than the wavelength, and a value for a range is a mean over photon energy.", "r²SCAN misplaces the f levels of La, so the transitions from or to them are unreliable.", "The lowest plasmon is taken as the first energy at which ε₁ rises through zero with an ε₂ under 2, or under 5 if that zero is sharp. The strongest peak of energy loss can lie far higher. Over 8 eV ε₁ often grazes zero, so the plasmon can be many eV wide, and another zero could have counted. Its energy hasn't been tested against measurement."], "structure": {"cell": {"a": 4.258, "b": 4.227, "c": 24.803}, "sites": [["La", "2a", 0, 0, 0], ["La", "4j", 0.5, 0, 0.3512], ["Rh", "4i", 0, 0, 0.2493], ["Cu", "4j", 0.5, 0, 0.097], ["Ge", "4i", 0, 0, 0.4485], ["Ge", "4j", 0.5, 0, 0.1965]], "relaxed_in": "r²SCAN", "starting_structure": "a calculated one from the Open Quantum Materials Database"}, "values": {"unscreened_plasma_energy_of_free_electrons_eV": 3.21, "least_unscreened_plasma_energy_over_polarisations_eV": 3.06, "polarisation_of_plasmon_and_onset": "none, as they are those of the mean ε", "lowest_plasmon_eV": 14.0, "interband_onset_eV": null, "reflectance_percent": {"450 nm": 41, "550 nm": 43, "633 nm": 47, "650 nm": 47}, "permittivity_at_633_nm": {"ε1": 2.7, "ε2": 15}, "interband_ε2": {"0.5 eV": 43, "0.75 eV": 27, "1 eV": 30, "1.25 eV": 19, "1.5 eV": 17, "2 eV": 14, "3 eV": 11, "5 eV": 8.3}, "colour_CIELAB": {"L*": 72, "a*": -1, "b*": 3, "C*": 3}, "sunlight_absorbed_by_an_opaque_piece_percent": 49, "daylight_through_a_10_nm_film_percent": 31, "width_of_hyperbolic_range_eV": 0.0, "absorption_of_a_small_sphere_in_water_um2_per_um3": {"400 to 700 nm": 17, "700 to 1350 nm": 6.3}, "mean_interband_ε2_from_800_to_2500_nm": 26}, "ground_state": {"method": "r²SCAN", "program": "dft", "energy_above_hull_meV_per_atom": 2, "magnetic_order": "none"}, "notes_on_the_results": {"notes": ["The free electrons' plasma energy is 3.21 eV (3.1 along a, 3.3 along b and 3.3 along c). The mean ε₁ first rises through zero at 0.79 eV, but with an ε₂ of 29 that is too damped to count as a plasmon. The lowest zero that is sharp, or has little loss, is the plasmon at 14.00 eV.", "The mean ε₂ of the transitions between bands is already over 1 at 0.3 eV, the lowest energy that is looked at, so no onset is given. A clear window, in which it stays under 1 just above the plasmon, is looked for only where the plasmon lies under 5 eV.", "At 633 nm, by axis, ε is 5.5 + 16i along a, 4.3 + 17i along b and −1.7 + 11i along c. Depending on the polarisation, it reflects 45% along a, 48% along b and 47% along c, a contrast of 3 points.", "The absorption of a small sphere of it in water has no strong, clear peak between 0.5 and 5 eV, but rises to 53 μm² per μm³ by 5 eV. The sphere's plasmon needs ε₁ near −3.5 and a small ε₂.", "From 3.78 eV to 5.67 eV, ε₁ is negative for one polarisation and positive for another, and that is the widest of several such stretches. But to count as hyperbolic it has to be larger in size than ε₂ in both, and no such range is 0.05 eV wide. Within that stretch it comes nearest at 3.96 eV, where ε is 1.9 + 11i along a, −1.2 + 10i along b and 2.5 + 10i along c."]}, "run_times": {"this_property": ["r²SCAN single point with independent-particle optics (11 atoms, 280 k-points, 193 bands, k·p interpolation between the k-points): 4.5 min on 4 vCPUs (AMD EPYC)."]}}